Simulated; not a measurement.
{"material": "Co(0001) on LaPO₄(001) (monazite structure)", "family": "metal films on oxides and halides", "design": {"metal": "Co(0001)", "substrate": "LaPO4(001)"}, "interface": "Co(0001) on LaPO₄(001) (monazite structure)", "metal_structure": "hcp", "model": "A clean film on a clean face, at 0 K. It is strained to a common cell with at least six of its atoms to a layer, and never to a smaller one or a multiple of that, even where the two lattices match, so it usually meets the face at many different sites. The work of adhesion is the work to part them, or twice the metal's surface energy if that is less. The contact angle follows from it by the Young–Dupré equation.", "method": "r²SCAN+rVV10 with PAW at 450 eV, in the DFT code. The learned potential PET-MAD searched for the face's reconstruction and the film's placing, and DFT relaxed the lowest that it found, with the ceramic's lower half held and the film's outer layers rigid. There is no dipole correction. Each material's crystal and surface energy, and an insulator's band edges, were calculated once beforehand, and aren't among this design's timed runs.", "check_against_measurements": {"summary": "The work of adhesion was compared with published wetting, mostly read at second hand (Harding 1970, Ogino 1973, Li 1992, Gladkikh 2015, and others). Nearly all is of liquid drops, whose works were divided by 0.78, the median ratio of the liquids' measured tensions to the calculated surface energies. On 46 pairs, changes were 0.73 J/m² off, against 0.84 for predicting none, but changes of substrate alone were no better than predicting none, and Fe, Co and Ni on silica came out about 1 J/m² too low. So the least change is supported only for a change of metal. A single contact angle, fitted to all pairs, does better, at 0.60. Pairs that reacted in the laboratory were left out, though some are allowed here, such as Ti on MgO. The angle was not scored, and the height and the barrier are unchecked. Three pairs that were found later, on Y₂O₃ and BaTiO₃, were missed by 0.4 to 0.6 J/m², and leave those figures nearly as they are. Only 16 of the listed crystals were compared, so the rest are unchecked, as are films of Sb, Bi and compounds.", "properties": {"work of adhesion": {"bar": "missed, with an error in a change of 0.73 J/m² where at most 0.45 was allowed, and 73% of signs right where 80% were needed", "least_change_taken_as_resolved": "0.8 J/m²"}}, "failed": {"a work of adhesion's change between two substrates": "an error in a change of 0.68 J/m², against a bar of 0.45 and 0.60 for predicting no change"}}, "warnings": ["The pair was screened for reactions by a potential with no spin, which can miss this metal's."], "work_of_adhesion_J_per_m2": 0.88, "work_to_part_J_per_m2": 0.88, "work_to_part_before_sides_relax_J_per_m2": 1.2, "work_to_part_by_PET_MAD_J_per_m2": 0.82, "given_back_as_sides_relax_J_per_m2": {"film": 0.09, "ceramic": 0.24}, "contact_angle_degrees": 131, "metal_surface_energy_J_per_m2": 2.55, "ceramic_surface_energy_mean_of_both_faces_J_per_m2": 0.88, "first_layer_above_highest_ceramic_atom_angstrom": 1.69, "first_layer_to_nearest_ceramic_atom": {"Co–O": {"least_angstrom": 2.1, "mean_angstrom": 2.68, "film_atoms": 17, "film_atoms_near_the_least": 8, "near_means_within_angstrom": 0.35}, "Co–P": {"least_angstrom": 3.07, "mean_angstrom": 3.66, "film_atoms": 17, "film_atoms_near_the_least": 7, "near_means_within_angstrom": 0.35}, "Co–La": {"least_angstrom": 2.96, "mean_angstrom": 3.65, "film_atoms": 17, "film_atoms_near_the_least": 3, "near_means_within_angstrom": 0.35}}, "in_the_top_angstrom_of_a_cell_of_the_bare_face": "3 O and 1 P", "area_angstrom2": 91.8, "film_principal_strains": [0.0376, -0.011], "angle_as_laid_between_film_shortest_in_plane_bond_and_face_shortest_repeat_degrees": 19.9, "k_mesh": [4, 2, 1], "electron_barrier_with_HSE06_edges_eV": 3.18, "ceramic_HSE06_gap_on_its_mesh_eV": 7.56, "barrier_range_over_the_middle_atoms_eV": 0.29, "barrier_definition": "The bulk's HSE06 conduction edge, lined up on the electrostatic potential at the slab's middle atoms, less the slab's r²SCAN+rVV10 Fermi level. The range is the span of those atoms' line-ups. That span is between single sites of a thin, relaxed slab, and isn't the mean's error. In 173 test designs the innermost atoms alone moved the mean by at most about 0.25 eV.", "bulk_HSE06_and_r2SCAN_edges_seconds_on_16_CPUs": 391, "crystals": ["LaPO₄ is indexed in P21/c, with a = 6.492 Å, b = 7.067 Å, c = 8.277 Å, β = 126.6°, as DFT relaxed it. It started from the Crystallography Open Database's entry 9001647, which PET-MAD relaxed first."], "structure_relaxed_by_PET_MAD": {"cell_angstrom": [[6.492, 0.0, 0.0], [0.0, 14.134, 0.0], [0.0, 0.0, 31.197]], "elements": ["O", "O", "O", "O", "O", "O", "P", "P", "La", "La", "O", "O", "O", "O", "La", "La", "P", "P", "O", "O", "O", "O", "O", "O", "O", "O", "O", "O", "O", "O", "P", "P", "La", "La", "O", "O", "O", "O", "La", "La", "P", "P", "O", "O", "O", "O", "O", "O", "O", "O", "O", "O", "O", "O", "P", "P", "La", "La", "O", "O", "O", "O", "La", "La", "P", "P", "O", "O", "O", "O", "O", "O", "O", "O", "O", "O", "O", "O", "P", "P", "La", "La", "O", "O", "O", "O", "La", "La", "P", "P", "O", "O", "O", "O", "O", "O", "Co", "Co", "Co", "Co", "Co", "Co", "Co", "Co", "Co", "Co", "Co", "Co", "Co", "Co", "Co", "Co", "Co", "Co", "Co", "Co", "Co", "Co", "Co", "Co", "Co", "Co", "Co", "Co", "Co", "Co", "Co", "Co", "Co", "Co", "Co", "Co", "Co", "Co", "Co", "Co", "Co", "Co", "Co", "Co", "Co", "Co", "Co", "Co", "Co", "Co", "Co", "Co", "Co", "Co", "Co", "Co", "Co", "Co", "Co", "Co", "Co", "Co", "Co", "Co", "Co", "Co", "Co", "Co"], "positions_angstrom": [[3.746, 4.569, 5.5], [3.746, 11.636, 5.5], [1.658, 5.979, 6.173], [1.658, 13.046, 6.173], [3.62, 1.461, 6.116], [3.62, 8.528, 6.116], [2.609, 4.799, 6.497], [2.609, 11.866, 6.497], [5.77, 4.774, 6.806], [5.77, 11.84, 6.806], [5.627, 0.094, 6.893], [5.627, 7.161, 6.893], [1.604, 3.61, 6.661], [1.604, 10.677, 6.661], [1.486, 1.177, 7.192], [1.486, 8.244, 7.192], [4.615, 1.218, 7.222], [4.615, 8.285, 7.222], [3.401, 5.051, 7.824], [3.401, 12.118, 7.824], [5.539, 2.432, 7.559], [5.539, 9.498, 7.559], [3.793, 0.913, 8.509], [3.793, 7.98, 8.509], [1.144, 6.437, 8.881], [1.144, 13.504, 8.881], [5.785, 4.799, 9.354], [5.785, 11.866, 9.354], [1.174, 2.118, 9.42], [1.174, 9.185, 9.42], [0.167, 5.946, 9.961], [0.167, 13.013, 9.961], [3.365, 5.952, 10.063], [3.365, 13.018, 10.063], [3.105, 3.492, 10.309], [3.105, 10.559, 10.309], [5.66, 7.02, 10.408], [5.66, 14.086, 10.408], [5.351, 2.402, 10.437], [5.351, 9.469, 10.437], [2.076, 2.398, 10.63], [2.076, 9.465, 10.63], [1.07, 5.467, 11.097], [1.07, 12.534, 11.097], [2.903, 1.175, 11.101], [2.903, 8.242, 11.101], [1.098, 2.762, 11.758], [1.098, 9.829, 11.758], [5.144, 4.293, 12.102], [5.118, 11.384, 12.126], [3.314, 5.871, 12.743], [3.266, 12.943, 12.766], [5.107, 1.539, 12.756], [5.172, 8.638, 12.774], [4.18, 4.679, 13.238], [4.145, 11.76, 13.262], [0.898, 4.671, 13.392], [0.857, 11.731, 13.407], [0.504, 0.064, 13.59], [0.582, 7.134, 13.549], [3.169, 3.58, 13.616], [3.143, 10.646, 13.624], [2.8, 1.116, 13.734], [2.869, 8.177, 13.743], [5.99, 1.174, 13.95], [6.074, 8.238, 13.944], [5.106, 5.039, 14.406], [5.05, 12.12, 14.446], [0.354, 2.364, 14.467], [0.444, 9.406, 14.497], [4.979, 0.778, 15.05], [5.081, 7.787, 15.031], [2.563, 6.144, 15.386], [2.492, 13.249, 15.421], [0.789, 4.712, 16.395], [0.715, 11.789, 16.382], [2.552, 1.969, 16.061], [2.762, 8.96, 16.079], [1.689, 5.954, 16.636], [1.535, 13.079, 16.612], [4.911, 5.938, 16.718], [4.77, 13.018, 16.804], [4.515, 3.458, 16.713], [4.643, 10.532, 16.802], [0.688, 7.094, 16.864], [0.481, 14.187, 16.744], [0.26, 2.42, 17.133], [0.438, 9.473, 17.242], [3.512, 2.397, 17.158], [3.712, 9.389, 17.183], [2.702, 5.84, 17.792], [2.449, 13.058, 17.847], [4.324, 1.212, 17.746], [4.631, 8.247, 17.713], [2.56, 2.953, 18.263], [2.708, 9.82, 18.3], [4.779, 10.372, 20.0], [6.602, 11.911, 19.882], [6.305, 14.404, 19.89], [5.872, 16.983, 19.948], [5.446, 19.424, 19.872], [5.031, 21.943, 19.759], [8.939, 11.049, 19.892], [8.572, 13.48, 19.745], [8.146, 16.136, 19.858], [7.648, 18.605, 19.954], [7.291, 21.11, 19.894], [6.912, 9.44, 20.013], [4.439, 12.779, 19.954], [10.582, 15.203, 19.79], [10.022, 17.765, 19.882], [9.555, 20.207, 19.747], [9.189, 22.77, 19.922], [5.533, 9.082, 21.803], [7.525, 10.833, 21.792], [7.17, 13.307, 21.744], [6.779, 15.785, 21.741], [6.326, 18.314, 21.801], [5.917, 20.807, 21.73], [9.779, 9.961, 21.817], [9.412, 12.448, 21.74], [9.055, 14.918, 21.688], [8.631, 17.458, 21.807], [8.249, 19.968, 21.767], [7.868, 22.408, 21.799], [5.245, 11.652, 21.817], [4.855, 14.164, 21.77], [4.407, 16.604, 21.761], [10.52, 19.122, 21.719], [10.13, 21.564, 21.7], [4.699, 10.267, 23.694], [6.609, 11.93, 23.694], [6.227, 14.424, 23.694], [5.845, 16.918, 23.694], [5.463, 19.412, 23.694], [5.081, 21.907, 23.694], [8.9, 11.098, 23.694], [8.518, 13.593, 23.694], [8.136, 16.087, 23.694], [7.754, 18.581, 23.694], [7.372, 21.075, 23.694], [6.991, 9.436, 23.694], [4.317, 12.761, 23.694], [10.428, 15.256, 23.694], [10.046, 17.75, 23.694], [9.664, 20.244, 23.694], [9.282, 22.738, 23.694], [5.59, 9.158, 25.697], [7.5, 10.821, 25.697], [7.118, 13.316, 25.697], [6.736, 15.81, 25.697], [6.354, 18.304, 25.697], [5.972, 20.798, 25.697], [9.791, 9.99, 25.697], [9.409, 12.484, 25.697], [9.027, 14.978, 25.697], [8.646, 17.472, 25.697], [8.264, 19.967, 25.697], [7.882, 22.461, 25.697], [5.208, 11.653, 25.697], [4.826, 14.147, 25.697], [4.445, 16.641, 25.697], [10.555, 19.135, 25.697], [10.173, 21.63, 25.697]]}, "structure_relaxed_by_DFT": {"cell_angstrom": [[6.492, 0.0, 0.0], [0.0, 14.134, 0.0], [0.0, 0.0, 31.197]], "elements": ["O", "O", "O", "O", "O", "O", "P", "P", "La", "La", "O", "O", "O", "O", "La", "La", "P", "P", "O", "O", "O", "O", "O", "O", "O", "O", "O", "O", "O", "O", "P", "P", "La", "La", "O", "O", "O", "O", "La", "La", "P", "P", "O", "O", "O", "O", "O", "O", "O", "O", "O", "O", "O", "O", "P", "P", "La", "La", "O", "O", "O", "O", "La", "La", "P", "P", "O", "O", "O", "O", "O", "O", "O", "O", "O", "O", "O", "O", "P", "P", "La", "La", "O", "O", "O", "O", "La", "La", "P", "P", "O", "O", "O", "O", "O", "O", "Co", "Co", "Co", "Co", "Co", "Co", "Co", "Co", "Co", "Co", "Co", "Co", "Co", "Co", "Co", "Co", "Co", "Co", "Co", "Co", "Co", "Co", "Co", "Co", "Co", "Co", "Co", "Co", "Co", "Co", "Co", "Co", "Co", "Co", "Co", "Co", "Co", "Co", "Co", "Co", "Co", "Co", "Co", "Co", "Co", "Co", "Co", "Co", "Co", "Co", "Co", "Co", "Co", "Co", "Co", "Co", "Co", "Co", "Co", "Co", "Co", "Co", "Co", "Co", "Co", "Co", "Co", "Co"], "positions_angstrom": [[3.746, 4.569, 5.5], [3.746, 11.636, 5.5], [1.658, 5.979, 6.173], [1.658, 13.046, 6.173], [3.62, 1.461, 6.116], [3.62, 8.528, 6.116], [2.609, 4.799, 6.497], [2.609, 11.866, 6.497], [5.77, 4.774, 6.806], [5.77, 11.84, 6.806], [5.627, 0.094, 6.893], [5.627, 7.161, 6.893], [1.604, 3.61, 6.661], [1.604, 10.677, 6.661], [1.486, 1.177, 7.192], [1.486, 8.244, 7.192], [4.615, 1.218, 7.222], [4.615, 8.285, 7.222], [3.401, 5.051, 7.824], [3.401, 12.118, 7.824], [5.539, 2.432, 7.559], [5.539, 9.498, 7.559], [3.793, 0.913, 8.509], [3.793, 7.98, 8.509], [1.144, 6.437, 8.881], [1.144, 13.504, 8.881], [5.785, 4.799, 9.354], [5.785, 11.866, 9.354], [1.174, 2.118, 9.42], [1.174, 9.185, 9.42], [0.167, 5.946, 9.961], [0.167, 13.013, 9.961], [3.365, 5.952, 10.063], [3.365, 13.018, 10.063], [3.105, 3.492, 10.309], [3.105, 10.559, 10.309], [5.66, 7.02, 10.408], [5.66, 14.086, 10.408], [5.351, 2.402, 10.437], [5.351, 9.469, 10.437], [2.076, 2.398, 10.63], [2.076, 9.465, 10.63], [1.07, 5.467, 11.097], [1.07, 12.534, 11.097], [2.903, 1.175, 11.101], [2.903, 8.242, 11.101], [1.098, 2.762, 11.758], [1.098, 9.829, 11.758], [5.149, 4.297, 12.072], [5.122, 11.394, 12.078], [3.326, 5.882, 12.71], [3.274, 12.954, 12.725], [5.104, 1.545, 12.713], [5.16, 8.661, 12.73], [4.183, 4.684, 13.207], [4.148, 11.766, 13.213], [0.895, 4.682, 13.394], [0.861, 11.734, 13.399], [0.514, 0.068, 13.528], [0.573, 7.143, 13.483], [3.168, 3.587, 13.573], [3.148, 10.656, 13.58], [2.801, 1.129, 13.723], [2.863, 8.179, 13.734], [6.0, 1.172, 13.893], [6.061, 8.234, 13.893], [5.104, 5.036, 14.38], [5.058, 12.128, 14.392], [0.36, 2.361, 14.416], [0.43, 9.399, 14.461], [5.004, 0.762, 15.0], [5.063, 7.764, 14.965], [2.534, 6.161, 15.324], [2.49, 13.262, 15.364], [0.757, 4.714, 16.306], [0.715, 11.78, 16.29], [2.557, 1.983, 15.999], [2.753, 9.019, 16.035], [1.667, 5.947, 16.583], [1.567, 13.042, 16.584], [4.868, 5.936, 16.675], [4.761, 13.028, 16.661], [4.515, 3.467, 16.695], [4.685, 10.543, 16.742], [0.663, 7.086, 16.826], [0.525, 14.157, 16.78], [0.268, 2.404, 17.058], [0.469, 9.462, 17.148], [3.507, 2.393, 17.125], [3.737, 9.41, 17.137], [2.657, 5.795, 17.737], [2.505, 12.915, 17.785], [4.338, 1.205, 17.658], [4.638, 8.245, 17.607], [2.528, 2.925, 18.214], [2.784, 9.845, 18.286], [4.724, 10.308, 20.013], [6.595, 11.893, 20.014], [6.349, 14.406, 20.025], [5.88, 16.95, 20.043], [5.421, 19.395, 20.005], [5.01, 21.923, 19.834], [8.866, 11.08, 19.932], [8.574, 13.506, 19.852], [8.189, 16.066, 19.946], [7.676, 18.602, 20.014], [7.276, 21.108, 20.02], [6.908, 9.452, 20.105], [4.394, 12.752, 20.064], [10.557, 15.19, 19.909], [10.087, 17.718, 19.948], [9.566, 20.196, 19.857], [9.165, 22.718, 19.998], [5.53, 9.056, 21.914], [7.518, 10.778, 21.937], [7.152, 13.26, 21.903], [6.755, 15.766, 21.922], [6.324, 18.26, 21.947], [5.922, 20.756, 21.909], [9.768, 9.928, 21.902], [9.411, 12.425, 21.879], [9.044, 14.898, 21.836], [8.628, 17.424, 21.883], [8.239, 19.92, 21.882], [7.859, 22.397, 21.952], [5.212, 11.579, 21.956], [4.846, 14.105, 21.929], [4.415, 16.564, 21.888], [10.501, 19.083, 21.884], [10.138, 21.542, 21.822], [4.7, 10.276, 23.945], [6.609, 11.939, 23.945], [6.227, 14.433, 23.945], [5.845, 16.927, 23.945], [5.463, 19.421, 23.945], [5.081, 21.916, 23.945], [8.9, 11.107, 23.945], [8.518, 13.602, 23.945], [8.137, 16.096, 23.945], [7.755, 18.59, 23.945], [7.373, 21.084, 23.945], [6.991, 9.444, 23.945], [4.318, 12.77, 23.945], [10.428, 15.264, 23.945], [10.046, 17.759, 23.945], [9.664, 20.253, 23.945], [9.282, 22.747, 23.945], [5.591, 9.167, 25.949], [7.5, 10.83, 25.949], [7.118, 13.324, 25.949], [6.736, 15.819, 25.949], [6.354, 18.313, 25.949], [5.972, 20.807, 25.949], [9.792, 9.999, 25.949], [9.41, 12.493, 25.949], [9.028, 14.987, 25.949], [8.646, 17.481, 25.949], [8.264, 19.976, 25.949], [7.882, 22.47, 25.949], [5.209, 11.662, 25.949], [4.827, 14.156, 25.949], [4.445, 16.65, 25.949], [10.555, 19.144, 25.949], [10.173, 21.638, 25.949]]}, "run_times": ["search of a film's placings with PET-MAD (164 atoms): 267 s on 16 vCPUs (AMD EPYC).", "r²SCAN+rVV10 relaxation of a slab (164 atoms): 1,244 s on 60 vCPUs (AMD EPYC).", "r²SCAN+rVV10 relaxation of a slab, 4 runs (68 to 96 atoms): 102 to 1,104 s each on 16 vCPUs (AMD EPYC, Intel Xeon).", "r²SCAN+rVV10 levels of a slab (164 atoms): 164 s on 60 vCPUs (Intel Xeon)."]}